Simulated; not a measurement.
{"formula": "TaNiIrZn", "space_group": "F-43m", "property": "Bader charges", "method": {"name": "r²SCAN, with Bader's analysis of the density", "program": "our DFT code", "known_error": "In our tests on over 100 crystals, our DFT code's and VASP's mean charges of an element differed by 0.01 e in the median, and by about 0.3 e at most, in perchlorates, where our DFT code's match a calculation with all the electrons."}, "notes": ["A Bader charge is not an oxidation state: in a salt it's usually smaller, and in an alloy it also counts how the atoms share the space.", "Our own script averages the atoms' charges, and gives any maximum of the density on a bond between two like atoms of a non-metal or metalloid to those atoms.", "Electrons between the atoms, as in an electride, count as an atom's unless the density has a maximum there.", "The values leave out spin–orbit coupling.", "The remaining notes are on the crystal's structure and ground state.", "r²SCAN can give a metal moments that are too large, or that the real one lacks, and can choose the wrong order."], "values": {"mean_charges_e": {"Ta": 1.48, "Ni": -0.25, "Ir": -1.57, "Zn": 0.34}, "mean_basin_volumes_Å3": {"Ta": 12.7, "Ni": 12.4, "Ir": 20.3, "Zn": 11.0}}, "structure": {"cell": {"a": 6.086}, "sites": [["Ta", "4a", 0, 0, 0], ["Ni", "4c", 0.25, 0.25, 0.25], ["Ir", "4d", 0.75, 0.75, 0.75], ["Zn", "4b", 0.5, 0.5, 0.5]], "relaxed_in": "r²SCAN", "starting_structure": "a calculated one from the Alexandria database"}, "ground_state": {"method": "r²SCAN", "program": "our DFT code", "energy_above_hull_meV_per_atom": 53, "magnetic_order": "antiferromagnetic"}, "run_times": {"this_property": ["Our DFT code, r²SCAN single point with Bader charges (8 atoms, 2,048 k-points, spin-polarised): 83 s on 16 vCPUs (Intel Xeon)."]}}